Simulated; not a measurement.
{"formula": "SrPdAu4In", "space_group": "I-4m2", "property": "Mössbauer parameters", "of": {"nucleus": "197Au"}, "method": {"name": "r²SCAN", "program": "dft", "known_error": "Those of linear gold(I) were 11 to 38% too small, and those of square-planar gold(III) up to 1.9 mm/s off, most of all where the measured one is near zero."}, "notes": ["Spin–orbit coupling is left out, which can move the gradients at and beside Au and In. In our tests it moved some heavy elements' by next to nothing, and Bi's in Bi₂Se₃ by over half.", "The line was fitted to shifts from −1.47 to +2.45 mm/s, so one outside that range may be further off."], "structure": {"cell": {"a": 7.255, "c": 5.381}, "sites": [["Sr", "2a", 0, 0, 0], ["Pd", "2c", 0, 0.5, 0.25], ["Au", "8g", 0.305, 0.305, 0], ["In", "2d", 0, 0.5, 0.75]], "relaxed_in": "r²SCAN", "starting_structure": "a calculated one, made by putting other elements into a structure from the Materials Project or the Crystallography Open Database and relaxing it with the learned potential PET-OMat"}, "values": {"sites": {"Au": {"isomer_shift_mm_per_s": null, "quadrupole_splitting_mm_per_s": -2.09, "Vzz_1e21_V_per_m2": -18.3, "asymmetry": 0.7, "Vzz_axis": "at 48° to its shortest bond (to Au)"}}}, "ground_state": {"method": "r²SCAN", "program": "dft", "energy_above_hull_meV_per_atom": 0, "magnetic_order": "none"}, "notes_on_the_results": {"notes": ["The parameters are for atoms at rest. Velocities are for the γ ray of 77.3 keV. The splitting has the sign of eQVzz, for the ground level's tabulated quadrupole moment Q of +547 mb (Stone, IAEA, INDC(NDS)-0833, 2021).", "At Au the isomer shift comes out as +2.71 mm/s.", "By Löwdin's projections in the DFT code, Au's d orbitals hold 9.72 electrons, and dxy + dx²−y² − (dxz + dyz)/2 − dz² is +0.01, with z along the axis of Vzz. These counts move charge from anions to cations, so they compare only between sites with like neighbours, and to about 0.03 electron. A positive imbalance makes Vzz more positive, but uneven p orbitals, which aren't counted, often outweigh it.", "The isomer shift is against a source in Pt, from the density at the nucleus by a straight line that is fitted to the measured shifts of 12 sites. It misses those by nearly a fifth of their range, so the shift isn't given as a value."]}, "run_times": {"this_property": ["r²SCAN single point with electric field gradients (7 atoms, 2,916 k-points): 71 s on 4 vCPUs (Intel Xeon).", "r²SCAN single point with electric field gradients on a coarser k-mesh as a check (7 atoms, 1,372 k-points): 48 s on 4 vCPUs (Intel Xeon).", "r²SCAN single point (7 atoms, 9×9×9 k-mesh): 33 s on 4 vCPUs (AMD EPYC).", "Together these used 10 vCPU-minutes."]}}